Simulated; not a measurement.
{"formula": "NdBi2O4Br", "space_group": "P4/mmm", "property": "point defect", "of": {"defect": "Br on O's site"}, "method": {"name": "r²SCAN supercell at one k-point, searched from several starting structures in PBEsol, corrected for its size, and set against HSE06's band edges", "program": "VASP 6.6.1, with our DFT code for the band edges and the permittivity, and pydefect 0.10.1 for the correction"}, "notes": ["Charges from +1 to −1 were calculated, in a supercell of 64 atoms whose images lie 11.2 Å apart. There, at one mean-value k-point, away from Γ, VASP relaxed ten defect structures with PBEsol, and then, with r²SCAN, the best at each charge that the defect held. A relaxation stops, often at its first step in the second functional, once it is predicted to gain under 4 meV more in the first or 8 meV in the second, and that gain is counted. One that runs out of steps may have up to 50 meV left. The size correction (after Kumagai and Oba) uses a static permittivity of 15 to 35 by axis.", "The competing phases have Nd only as trivalent, so a real phase with another valence could raise the defect's least cost.", "Only the nearest neighbours are listed, so longer bonds may be left out.", "The remaining notes are on the crystal's structure and ground state.", "Nd is calculated as trivalent, with its 4f electrons held in the core, so their moment and levels are left out. Its PAW file is pslibrary's, regenerated with an added f projector that was set by agreement with VASP.", "The gap in r²SCAN is typically 20 to 30% too narrow, by our tests.", "With spin–orbit coupling a gap in r²SCAN is usually too narrow, so it needn't be nearer the real one than the gap without.", "The ground state's values with spin–orbit coupling are our DFT code's without it, plus the changes that VASP finds in r²SCAN, since our DFT code can't add it with our PAW files that hold 4f electrons in the core."], "caution": "Some of these results are doubtful; see the notes after them.", "structure": {"cell": {"a": 3.945, "c": 9.344}, "sites": [["Nd", "1a", 0, 0, 0], ["Bi", "2h", 0.5, 0.5, 0.272], ["O", "4i", 0, 0.5, 0.1571], ["Br", "1b", 0, 0, 0.5]], "relaxed_in": "r²SCAN", "starting_structure": "a measured one from the Crystallography Open Database"}, "values": {"host_band_gap_eV": 2.14, "stable_charges": [1, 0], "further_charges_may_be_stable": true, "transition_levels": [{"charges": "+1/0", "above_valence_band_eV": 2.13, "below_conduction_band_eV": 0.01, "kind": "shallow donor"}], "formation_energy_with_fermi_level_at_valence_band_top_eV": {"+1": 0.73, "0": 2.87}, "formation_energy_with_fermi_level_in_mid_gap_eV": 1.8, "growth_for_these_energies": {"favours_the_defect": "most", "chemical_potentials_from_elements_at_0_K_eV": {"Br": -1.26, "O": -2.46}, "in_equilibrium_with": ["elemental Bi", "solid NdOBr from the Materials Project", "solid BiOBr from the Materials Project"]}, "opposite_growth": {"chemical_potentials_from_elements_at_0_K_eV": {"Br": -1.54, "O": -1.1}, "in_equilibrium_with": ["O₂ gas at 1000 K and 1 bar", "solid Nd₃Bi₅O₁₂ (structure by analogy)", "solid Bi₂O₃ from the Materials Project"], "adds_to_formation_energy_eV": 1.64}}, "ground_state": {"method": "r²SCAN", "program": "our DFT code", "energy_above_hull_meV_per_atom": 0, "magnetic_order_without_4f_moments": "none"}, "notes_on_the_results": {"notes": ["Aligned by the mean electrostatic potential, HSE06's valence-band top lies 0.41 eV below r²SCAN's, and its conduction-band bottom 0.12 eV above r²SCAN's, whose gap is 1.61 eV with the supercell's settings. These values leave out spin–orbit coupling, which narrows the ground state's gap by 0.17 eV. The 4f electrons of Nd are held in the core, so any band edge, level or trapping that they would bring is left out. Unless it is said below, a deep level stays put while those edges move, so its depth changes by that edge's shift.", "The level (+1/0) is shallow: no deeper state of its electron was found by a search that began in PBEsol, and a hydrogen-like model with a calculated band mass of 0.28 free-electron masses binds it by under 0.01 eV.", "At a charge of +1, it has 2 Bi at 2.67 Å, 4 O at 2.87 Å and 2 Nd at 2.95 Å, where O had 2 Bi at 2.25 Å, 2 Nd at 2.46 Å and 4 O at 2.79 Å, and lies 0.6 Å off the site.", "At a charge of −1 the extra electrons spread widely from each of the search's usual starting structures that settled in PBEsol, whose conduction band lies too low. So four distorted starting structures were relaxed again at a k-point where that band lies 1.07 eV higher. None gave a settled structure with those electrons localised in the gap. A DX centre isn't ruled out.", "Br₂ and O₂ are taken as no richer than at 1000 K and 1 bar, and all else is at 0 K. The supercell's shape and volume were held, and the strain around this Br reaches its images, so the formation energies may be too high or too low.", "The remaining notes are on the crystal's structure and ground state.", "The ground state's band edges weren't searched for again with spin–orbit coupling, so its gap with that may be too wide."], "on_the_method": {"known_error": "This sort of defect wasn't checked systematically, but donors' levels deeper than 0.1 eV were 0.4 eV from measured ones on average, and anion vacancies' 0.6 eV; formation energies were 0.5 eV off for Schottky and Frenkel pairs, nearly all in halides, and a like calculation of neutral oxygen vacancies was 0.8 eV off."}}, "run_times": {"this_property": ["Our DFT code, r²SCAN single point, 2 runs (8 atoms): 5 s (64 k-points) and 6 s (256 k-points) on 4 vCPUs (Intel Xeon).", "Our DFT code, HSE06 single point with band energies (8 atoms, 64 k-points, bands at 1 k-point): 20 s on 16 vCPUs (Intel Xeon).", "Our DFT code, r²SCAN single point with band energies (8 atoms, 128 k-points, bands at 4 k-points): 5 s on 4 vCPUs (AMD EPYC).", "Our DFT code, r²SCAN DFPT Γ-point phonons, permittivity and Born charges with their ground state (8 atoms, 100 k-points, 400-point k-mesh for the field's response in a reduced basis, 1,176-point k-mesh for the sum of the electric susceptibility): 61 s on 16 vCPUs (AMD EPYC).", "pydefect, finite-size charge corrections, 9 runs: 2 to 3 s each on 4 vCPUs (Intel Xeon), summing to 19 s.", "Its runs, timed or not, include those on the perfect crystal, and any on an element, but not those behind its hull of competing phases."]}}